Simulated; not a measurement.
{"formula": "YZnInSe3", "space_group": "Cmcm", "property": "band gap under pressure", "method": {"name": "r²SCAN+rVV10, from cells of slightly less and more volume with the shape and atoms relaxed, at 0 K", "program": "dft", "known_error": "In our tests of r²SCAN on nine mostly stiff crystals without moments, the gap's dE/d ln V was on average 1.0 eV from the measured one and its dE/dP 7 meV per GPa, though a soft crystal's error per GPa can be many times that."}, "notes": ["The remaining notes are on the crystal's structure and ground state.", "The gap in r²SCAN+rVV10 is typically 20 to 30% too narrow, by our tests."], "structure": {"cell": {"a": 4.067, "b": 14.257, "c": 10.819}, "sites": [["Y", "4a", 0, 0, 0], ["Zn", "4c", 0, 0.4617, 0.25], ["In", "4c", 0, 0.7504, 0.25], ["Se", "4c", 0, 0.0675, 0.25], ["Se", "8f", 0, 0.3673, 0.0628]], "relaxed_in": "r²SCAN+rVV10", "starting_structure": "a calculated one from the Open Quantum Materials Database"}, "values": {"gap_slope_with_pressure_meV_per_GPa": -101, "gap_slope_with_log_volume_eV": 3.04, "least_direct_gap_slope_with_log_volume_eV": 2.75, "hydrostatic_bulk_modulus_GPa": 30.1}, "ground_state": {"method": "r²SCAN+rVV10", "program": "dft", "energy_above_hull_meV_per_atom": 60, "band_gap_eV": 1.83, "magnetic_order": "none"}, "notes_on_the_results": {"notes": ["With 2% less and more volume (steps of 0.02 in ln V), and the shape and atoms relaxed, the pressure changes by +0.64 and −0.56 GPa, which is a bulk modulus of 30.1 GPa. Each 1% of volume changes a by 0.16%, b by 0.61% and c by 0.24%.", "The r²SCAN+rVV10 gap changes by −61 meV when squeezed and by +60 meV when stretched, so dE/d ln V is 3.04 eV and dE/dP is −101.1 meV per GPa.", "The least direct gap changes by −55 meV when squeezed and by +55 meV when stretched, so its dE/d ln V is 2.75 eV and its dE/dP is −91.4 meV per GPa."]}, "run_times": {"this_property": ["r²SCAN+rVV10 relaxation in a fixed cell, 6 runs (12 atoms, 144 k-points): from 7 s (1 step) to 54 s (5 steps) on 16 vCPUs, summing to 2.6 min.", "r²SCAN+rVV10 single point with band energies, 3 runs (12 atoms, 48 k-points): from 5 s (bands at 32 k-points) to 10 s (bands at 55 k-points) on 16 vCPUs, summing to 20 s.", "Together these used 48 vCPU-minutes."]}}